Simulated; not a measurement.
{"formula": "Cs2S2", "space_group": "Immm", "property": "dielectric response", "method": {"name": "r²SCAN perturbation theory for the field, and r²SCAN+rVV10 finite displacements for the vibrations, at 0 K", "program": "dft", "known_error": "In our tests against measurements, in r²SCAN, electronic permittivities of main-group and closed-shell compounds were typically 4% too high (65 crystals), and static ones under 20 were 4% off (85, mostly measured at room temperature)."}, "notes": ["The indices and the reflectance, at normal incidence, hold well below the gap and above the vibrations, and the polarisability is by Clausius and Mossotti's relation. A single permittivity is a mean over directions, and the single index and the reflectance follow from the mean electronic permittivity. The principal indices are listed lowest first, and the birefringence is their spread.", "Tensors have x along a and y in the plane of a and b, and a Born tensor is that of the atom at its site's listed position, with a row for each direction of the field.", "The listed frequencies are harmonic, at Γ and transverse, with each degenerate set given once. Stability away from Γ wasn't calculated.", "The remaining notes are on the crystal's structure and ground state.", "A real form can lie above another if it is made at high pressure or temperature. DFT can also misrank two forms, as r²SCAN puts rutile above anatase, and hcp Co above bcc.", "The gap in r²SCAN+rVV10 is typically 20 to 30% too narrow, by our tests."], "caution": "The crystal's structure or ground state is in some doubt; see the notes after the results.", "values": {"static_permittivity": 5.07, "electronic_permittivity": 2.98, "ionic_permittivity": 2.09, "refractive_index": 1.73, "principal_refractive_indices": [1.697, 1.701, 1.778], "birefringence": 0.081, "reflectance_below_the_gap": 0.071, "electronic_polarisability_Å3_per_formula_unit": 15.7, "static_permittivity_tensor": [[5.11, 0, 0], [0, 5.27, 0], [0, 0, 4.82]], "electronic_permittivity_tensor": [[2.88, 0, 0], [0, 3.16, 0], [0, 0, 2.89]], "born_charges_e": [{"site": "Cs", "mean": 1.19, "tensor": [[1.26, 0, 0], [0, 1.14, 0], [0, 0, 1.18]]}, {"site": "S", "mean": -1.19, "tensor": [[-1.26, 0, 0], [0, -1.14, 0], [0, 0, -1.18]]}], "infrared_active_frequencies_cm-1": [119, 127, 129], "permittivity_that_each_adds": [0.7, 0.74, 0.64], "other_optical_frequencies_cm-1": [48, 61, 69, 116, 145, 486], "highest_polar_longitudinal_frequency_cm-1": 170}, "structure": {"cell": {"a": 5.091, "b": 7.387, "c": 8.821}, "sites": [["Cs", "4i", 0, 0, 0.2615], ["S", "4g", 0, 0.3571, 0]], "relaxed_in": "r²SCAN+rVV10", "starting_structure": "a measured one from the Crystallography Open Database"}, "ground_state": {"method": "r²SCAN+rVV10", "program": "dft", "energy_above_hull_meV_per_atom": 12, "magnetic_order": "none"}, "notes_on_the_results": {"notes": ["Of the 2.09 that the ions add to the mean permittivity, 0.74 comes from the vibration at 127 cm⁻¹ (kinetic energy 81% S and 19% Cs), 0.70 from that at 119 cm⁻¹ (81% S and 19% Cs) and 0.64 from that at 129 cm⁻¹ (81% S and 19% Cs). The polar vibrations' mean frequency, weighted by what each adds and taken over inverse squares, is 125 cm⁻¹.", "The lowest optical vibration's kinetic energy is 84% Cs and 16% S, and the highest one's 100% S.", "The structure's symmetry forbids piezoelectricity.", "The remaining notes are on the crystal's structure and ground state.", "Its volume ends 6% smaller and its cell's c ends 8% shorter than in the measured structure from which it began, which is beyond the usual error.", "The crystal lies 12 meV per atom above another structure of this formula, one built by analogy with a form of CsTe, in space group Pbam."]}, "run_times": {"this_property": ["r²SCAN+rVV10 finite-difference Γ-point phonons with their ground state (4 atoms, 96 k-points): 10 s on 16 vCPUs (Intel Xeon).", "r²SCAN DFPT permittivity and Born charges with their ground state (4 atoms, 96 k-points, further k-points of its own for the field's response): 14 s on 4 vCPUs (AMD EPYC).", "Together these used 3.6 vCPU-minutes."]}}